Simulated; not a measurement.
{"material": "amorphous Fe₆₃B₂₂Zr₁₅", "nominal_atomic_percent": {"B": 22.0, "Fe": 63.0, "Zr": 15.0}, "how_its_cells_were_made": "The learned potential PET-OMat-S 1.0 cooled 4 melts of about 100 atoms (starting temperature 3100 to 3300 K) at 84 to 91 K/ps, with its pressure corrected to DFT's, to 45% of their starting temperature, and then to 300 K in a few ps. VASP, in r²SCAN at one k-point, with collinear spin from a ferromagnetic start, then relaxed each glass's atoms and volume at 0 K. So fast a quench leaves more disorder than a real glass has, and the composition may really crystallise or unmix.", "cell": "Number 1 of 4. One cell's values scatter about the glass's.", "atoms_in_the_cell": {"B": 22, "Fe": 63, "Zr": 15}, "structure": {"method": "A learned potential's quench, relaxed in r²SCAN by VASP.", "cubic_cell_side_angstrom": 10.621, "positions_angstrom": {"B": [[10.11, 2.86, 1.08], [3.1, 7.96, 7.44], [9.35, 1.49, 7.95], [6.95, 0.38, 6.76], [8.52, 0.51, 9.04], [4.81, 8.19, 7.02], [4.53, 5.32, 9.86], [5.71, 9.22, 2.92], [2.54, 8.73, 0.12], [6.43, 1.87, 5.99], [9.09, 6.51, 9.59], [3.7, 3.98, 9.14], [3.89, 1.75, 0.74], [8.24, 5.8, 0.29], [1.91, 1.6, 7.58], [0.75, 4.64, 6.36], [7.09, 3.06, 10.04], [0.87, 6.03, 2.56], [4.92, 4.91, 6.53], [8.13, 5.62, 5.64], [4.7, 0.29, 10.56], [1.05, 1.05, 4.59]], "Fe": [[0.23, 5.94, 8.28], [8.32, 1.51, 1.79], [5.02, 4.03, 4.62], [6.24, 4.84, 0.19], [2.57, 0.14, 0.71], [7.47, 3.11, 4.25], [5.13, 2.44, 9.85], [9.55, 9.94, 2.56], [2.92, 4.62, 5.53], [6.09, 9.2, 0.03], [1.87, 6.45, 6.57], [3.2, 8.8, 5.46], [5.72, 4.35, 8.42], [6.36, 5.9, 4.32], [6.75, 3.94, 6.27], [4.22, 10.28, 3.78], [9.93, 10.4, 4.8], [2.05, 4.24, 7.93], [5.37, 0.54, 1.87], [4.92, 1.78, 4.44], [8.9, 10.12, 6.99], [7.13, 1.98, 8.18], [1.8, 7.69, 9.13], [4.01, 7.8, 3.27], [2.67, 0.58, 5.5], [5.65, 8.38, 4.9], [5.0, 10.49, 6.16], [3.85, 3.92, 0.65], [10.23, 4.44, 10.23], [0.05, 3.03, 7.9], [0.12, 6.54, 0.48], [2.25, 5.44, 10.18], [4.1, 7.0, 0.25], [9.23, 2.19, 9.94], [5.6, 0.04, 8.55], [8.52, 1.91, 6.13], [0.99, 4.2, 1.71], [7.37, 9.66, 1.83], [6.93, 0.93, 10.52], [8.71, 7.25, 7.39], [3.93, 6.06, 8.0], [1.54, 2.78, 5.79], [10.2, 6.26, 5.62], [10.43, 7.74, 2.92], [3.35, 0.98, 9.16], [9.99, 8.29, 9.18], [0.89, 4.7, 4.16], [8.76, 7.88, 0.91], [0.49, 9.0, 0.68], [2.11, 7.37, 1.61], [6.4, 6.45, 6.63], [1.83, 7.06, 4.22], [6.8, 8.92, 6.9], [7.81, 9.31, 9.02], [8.28, 3.81, 0.99], [0.27, 0.9, 1.24], [4.18, 9.12, 1.36], [4.14, 6.58, 5.48], [2.94, 10.12, 7.52], [9.5, 4.01, 5.72], [9.04, 10.25, 0.21], [4.04, 8.91, 9.29], [0.16, 1.09, 6.5]], "Zr": [[9.01, 5.42, 2.97], [1.62, 9.73, 3.2], [8.31, 8.02, 4.69], [3.44, 5.29, 2.78], [6.5, 6.98, 9.25], [10.06, 2.39, 3.6], [0.6, 8.68, 6.51], [0.56, 0.06, 9.07], [4.19, 2.51, 7.07], [7.19, 0.27, 4.25], [8.35, 4.52, 8.3], [1.73, 2.65, 10.21], [5.86, 3.1, 2.09], [6.36, 6.97, 1.91], [2.68, 2.16, 2.93]]}}, "density": {"method": "The volume that VASP's r²SCAN gave after the learned potential's quench.", "known_error": "Against 31 measured amorphous metals it was 3% high on average, and its root-mean-square error in a change was 9%.", "g_per_cm3": 7.1}}